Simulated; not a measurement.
{"subject": "Segregation of S in place of Sc to the coincidence interface of Al3Sc(111) with O-terminated α-quartz SiO2(0001)", "series": ["Guests in place of Sc at the coincidence interface of Al3Sc(111) with O-terminated α-quartz SiO2(0001), in which the guest changes", "S in place of Sc at the interfaces of Al3Sc (L12), in which the other material or the faces that meet changes"], "method": "Plane-wave PAW r²SCAN, at a cutoff of 540 eV, with no spin–orbit coupling, zero-point energy or entropy. The periodic cell has 148 sites and one guest for every 0.87 nm² of the interface, 10.0 Å from its images. Its size is fixed, and its second interface, whose atoms are held, is 15.5 Å away across the Al3Sc. The learned potential PET-MAD proposed forms at the interface from 31 starts. r²SCAN relaxed 5 of those forms, mostly the likeliest to be lowest. The perfect crystal, in a cell of 108 sites, was searched likewise. Throughout, the perfect crystal included, the guest replaces one Sc atom. It may prefer another sort of site, which isn't compared here. A guest beside a vacancy wasn't tried, and a large one may lie lower there. Nor was it tried on the sites of the SiO2 or inside that, where it may lie lower. Relaxations ran to 0.015 eV/Å, looser than the program's default, on 4 k-points with a Gaussian smearing of 0.25 eV. Each energy is a single point on 27 k-points, at a smearing of 0.15 eV, with a search for lower electronic states, extrapolated to no smearing. In those the program solves a few k-points and interpolates to the rest, which isn't its default, and the search's trials take a coarser mesh. The other cells' meshes are about as dense. The other methods are such single points on r²SCAN's lowest structures, scaled to their own volume of Al3Sc: PBEsol (510 eV, lengths × 0.9961) and RPBE (510 eV, lengths × 1.0128). Neighbours are an element's atoms up to 1.25 times as far as its nearest. A Bader charge is left out where the program warned that the basins are ill-defined. A segregation energy is a form's energy less that of the guest's lowest form in the perfect crystal, so a negative one means that the interface binds it. Whether the guest would dissolve or precipitate isn't tested.", "known_errors": "In our tests on 6 cases at interfaces, twice the area moved the lowest segregation energy by 0.04 eV on average (8% of the mean size, and at most 0.11 eV), and the change in the work of separation by 0.07 eV on average (8% of the mean size, and at most 0.18 eV). Harder searches on other potentials found a form over 0.05 eV lower, in the bulk or at the interface, in none of 20 random cases, and on the faces in 4 of 20. None of those tests had a compound wire or SiO2. ", "lab_check": "Too few measurements could be compared to pass or fail our segregation energies at interfaces. Against the only one, a loosely measured enthalpy at Al's interface with Al₂O₃, r²SCAN bound the guest too weakly, by 57% of the measured size.", "clean_interface": {"method": "r²SCAN", "surface_cells_of_wire_and_partner": [3, 4], "angle_between_their_shortest_lattice_vectors_deg": 30.0, "wire_strain_percent": 0, "partner_principal_strains_percent": [1.7, 1.7], "wire_thickness_A": 15.5, "partner_thickness_A": 10.6, "wire_atoms_in_a_full_layer": 12, "wire_atoms_added_at_the_interface": 8, "wires_outer_layers": [{"atoms": 8, "spacing_from_the_partners_first_layer_A": 1.27}], "pairs_across_the_interface": {"Al-O": {"shortest_A": 1.75, "within_2.24_A": {"pairs_per_nm2": 10.4, "mean_A": 1.86}}, "Al-Si": {"shortest_A": 2.98}, "Sc-O": {"shortest_A": 2.05, "within_2.83_A": {"pairs_per_nm2": 6.9, "mean_A": 2.21}}, "Sc-Si": {"shortest_A": 3.06, "within_3.37_A": {"pairs_per_nm2": 2.3, "mean_A": 3.07}}}, "parted_face": "The faces keep the interface's own arrangement or number of atoms, so they aren't both perfect.", "work_of_parting_one_layer_within_the_wire_J_m2": 2.08, "bonds_that_the_partners_bare_face_formed_A": {"O-O": [1.46, 1.61, 1.62]}, "partner": "Every layer of it has distorted, by 0.23 to 0.9 Å.", "found_by": "learned potentials' searches over translations and the number of the wire's formula units, with the lowest forms relaxed in r²SCAN. The orientation and termination were chosen, and the interface was kept sharp."}, "doubts": ["Some of these results are doubtful; see the notes after them."], "in_the_perfect_crystal": [{"form": "in place of Sc", "r²SCAN": {"site_without_the_guest": {"neighbours": "12 Al at a mean 2.89 Å", "Voronoi_volume_A3": 17.1}, "guest_off_that_site_A": 1.25, "guest_to_neighbours_A": {"Al": [2.34, 2.35, 2.35, 2.35], "Sc": [2.81]}, "guest_Voronoi_volume_A3": 16.5, "largest_move_of_the_host_A": 0.17, "guest_Bader_charge_e": -2.08}}], "at_the_interface": [{"form": "off its site, 1.1 Å from the plane, with one Sc site (the tightest) left empty 1.5 Å away", "such_places_per_nm2": 1.15, "r²SCAN": {"site_without_the_guest": {"neighbours": "3 O at a mean 2.12 Å", "Voronoi_volume_A3": 17.0}, "guest_off_that_site_A": 1.54, "guest_to_neighbours_A": {"Al": [2.33, 2.39, 2.89], "Sc": [2.57, 2.64], "O": [2.96, 3.07, 3.25, 3.49, 3.55]}, "guest_Voronoi_volume_A3": 18.5, "largest_move_of_the_host_A": 1.57, "guest_Bader_charge_e": -1.59, "segregation_energy_eV": -3.26}}, {"form": "off its site, 1.2 Å from the plane, with one Sc site left empty 2.5 Å away", "such_places_per_nm2": 1.15, "r²SCAN": {"site_without_the_guest": {"neighbours": "2 O at a mean 2.13 Å and 6 Al at a mean 2.97 Å", "Voronoi_volume_A3": 18.4}, "guest_off_that_site_A": 2.52, "guest_to_neighbours_A": {"Al": [2.31, 2.56], "Sc": [2.4, 2.57], "O": [3.06, 3.1, 3.57, 3.65, 3.76]}, "guest_Voronoi_volume_A3": 20.0, "largest_move_of_the_host_A": 0.67, "segregation_energy_eV": -3.11}}, {"form": "off its site, 1.0 Å from the plane, with one Sc site (the roomiest) left empty 2.8 Å away", "such_places_per_nm2": 1.15, "r²SCAN": {"site_without_the_guest": {"neighbours": "11 Al at a mean 2.96 Å, 2 O at a mean 3.75 Å and 5 Sc at a mean 4.07 Å", "Voronoi_volume_A3": 19.4}, "guest_off_that_site_A": 2.8, "guest_to_neighbours_A": {"Al": [2.33, 2.42, 2.48, 2.66, 2.89], "O": [3.06, 3.09, 3.12, 3.27, 3.47, 3.55]}, "guest_Voronoi_volume_A3": 18.8, "largest_move_of_the_host_A": 0.51, "segregation_energy_eV": -2.67}}, {"form": "off its site, 0.9 Å from the plane, with one Sc site left empty 3.6 Å away", "such_places_per_nm2": 1.15, "r²SCAN": {"site_without_the_guest": {"neighbours": "11 Al at a mean 2.86 Å", "Voronoi_volume_A3": 17.3}, "guest_off_that_site_A": 3.64, "guest_to_neighbours_A": {"Al": [2.23, 2.31, 2.39], "O": [2.86, 3.04, 3.22, 3.35, 3.46]}, "guest_Voronoi_volume_A3": 18.7, "largest_move_of_the_host_A": 0.66, "segregation_energy_eV": -1.96}}, {"form": "off its site, 0.7 Å from the plane, with one Sc site left empty 2.7 Å away", "such_places_per_nm2": 1.15, "r²SCAN": {"site_without_the_guest": {"neighbours": "11 Al at a mean 2.86 Å", "Voronoi_volume_A3": 17.1}, "guest_off_that_site_A": 2.74, "guest_to_neighbours_A": {"Al": [2.2, 2.27], "Sc": [2.47], "O": [3.0, 3.06, 3.08, 3.09, 3.14, 3.28, 3.3, 3.45]}, "guest_Voronoi_volume_A3": 17.4, "largest_move_of_the_host_A": 1.22, "segregation_energy_eV": -1.65}}], "lowest_form": {"segregation_energy_eV": {"r²SCAN": -3.26, "PBEsol": -2.82, "RPBE": -2.96}, "agreement": "The methods agree on the sign. In r²SCAN, PBEsol and RPBE the interface binds the guest. They span 0.44 eV, or 13% of the largest."}, "cohesion": {"method": "The cell is parted between its two materials by 13 Å of vacuum, with a dipole correction, and relaxed. The change in the work of separation is the guest's energy on the faces less that in its lowest form at the interface (Rice and Wang's measure), so a positive one strengthens it and a negative one embrittles it. This is ideal brittle parting, with no plasticity, and it matters only as far as the guest gathers there. r²SCAN relaxed 7 of the potential's forms on the faces. The two materials stay joined at the cell's second interface.", "lab_check": "This sort missed its lab check, of the sign of a guest's effect on adhesion. With the guest in the lowest form that counted on either face, r²SCAN (in some cases r²SCAN+rVV10) had the right sign in 12 of 13 cases where it lowers a measured adhesion, and in 6 of 11 where it raises one (3 of 11 before we found values on oxides' faces unsound, and stopped counting them). With the guest kept on the wire's face those were 9 of 13 and 9 of 11. Most of the measurements are loose, and a bare face can be far more reactive than a real one.", "doubts": ["The bare oxygen-rich face is far more reactive than a real one, and the lowest way of pairing its oxygens wasn't searched for.", "Some of these results are doubtful; see the notes after them."], "with_the_guest_on_the_face_of_the_wire": {"form": "0.6 Å beyond the outermost plane of the face of Al3Sc, with one Sc site left empty 3.7 Å away", "r²SCAN": {"site_without_the_guest": {"neighbours": "7 Al at a mean 2.90 Å"}, "guest_off_that_site_A": 3.69, "guest_to_neighbours_A": {"Al": [2.26, 2.34], "Sc": [2.8, 2.91]}, "largest_move_of_the_host_A": 0.45, "change_in_work_function_eV": 0.26, "segregation_energy_eV": -4.25}, "change_in_work_of_separation_eV_per_guest": {"r²SCAN": -0.99, "PBEsol": -0.95, "RPBE": -0.84}, "at_this_coverage": {"r²SCAN": {"J_m2": -0.18, "percent_of_the_clean_work": -3.0}}, "agreement": "The methods agree on the sign. In r²SCAN, PBEsol and RPBE it lowers the work of this parting, which may not be the easiest. They span 0.15 eV, or 15% of the largest."}, "with_the_guest_on_the_face_of_the_other_material": "No value is given. That parting may be the easier one.", "notes_on_the_results": {"doubts": ["In r²SCAN, PBEsol and RPBE, on the faces, the cell without the guest is magnetic, and the guest can change its moments.", "The clean Al3Sc parts more easily within itself, so this isn't where the joint would break, and its own atoms may also gain by staying on the other face.", "So its faces are metastable, and the value of a guest that disturbs them is unsure by up to about 3.8 eV."]}}, "structure": {"about": "The lowest form at the interface, relaxed in r²SCAN, in Å, from the guest outwards. The interface is normal to z.", "cell": [[8.669, 5.005, 0.0], [-8.669, 5.005, 0.0], [-0.989, 0.614, 26.076]], "atoms": "S 0.00 0.00 0.00; Al 1.18 -0.60 -1.92; Al 0.01 -2.22 0.88; Sc -1.46 2.03 0.60; Sc -1.82 -0.55 -1.83; Al -0.38 1.98 -2.06; O -0.95 -1.72 2.22; O -2.58 0.43 1.60; O 1.85 -2.29 1.39; Si -2.06 -0.70 2.72; O 0.92 0.96 3.23; O 3.01 0.84 1.68; Al -0.39 -3.09 -1.84; Al 2.51 1.92 -1.85; Al 3.26 -1.89 0.19; Si 2.19 1.80 2.63; O 1.69 3.08 1.81; Al -4.08 0.68 0.61; Al -3.27 1.94 -1.76; O -1.48 0.19 3.95; O -1.13 3.93 1.44; Al 4.30 0.54 0.57; Al 2.43 -3.10 -1.96; Al -0.39 -1.41 -4.23; Sc 3.99 -0.54 -2.05; Si -0.05 0.72 4.49; Sc 1.07 1.09 -4.31; Al -1.84 1.09 -4.26; Si 2.37 -3.31 2.59; Al -3.29 -3.07 -1.81; O -3.37 -1.53 3.15; Sc 1.05 4.39 -2.01; Al -4.74 -0.67 -1.64; Al 2.50 -1.42 -4.32; O 1.10 -3.96 3.32; O 3.25 -2.45 3.62; O 3.04 2.32 3.93; O -3.01 3.38 3.13; Al -3.27 -1.40 -4.22; O 0.57 -0.37 5.53; Al -0.42 3.60 -4.31; O -0.26 2.13 5.24; O -5.51 0.47 1.81; Al 1.03 -3.91 -4.30; Al 3.95 1.15 -4.28; O -0.35 -2.83 5.21; O 5.66 0.67 1.66; Sc -1.85 -3.90 -4.28; Si -0.04 -4.20 4.44; Sc -4.72 1.09 -4.22; Si -4.27 -2.00 4.41; Si 0.33 -1.80 6.24; O -3.52 1.84 5.23; Al -6.53 -0.75 0.64; Si 4.62 -1.94 4.33; Al -0.41 0.27 -6.64; O 4.44 -0.63 5.26; Si 6.50 -0.38 2.51; O -4.57 -0.64 5.25; Si 0.33 3.27 6.22; Al 5.41 -1.42 -4.31; Sc 1.03 -2.22 -6.64; Al 6.83 -0.61 -1.89; Al 2.48 0.29 -6.67; O -2.49 0.00 6.76; O 0.49 4.68 5.46; Al -1.86 -2.22 -6.61; Si -3.86 0.53 6.10; Al 1.04 2.79 -6.65; O 1.76 -2.42 6.68; Al -3.31 0.27 -6.62; Sc -1.86 2.76 -6.64; O 1.78 2.86 6.79; Al -6.16 -1.41 -4.29; O 5.19 1.94 5.35; O -0.63 -1.66 7.54; Si 4.84 0.63 6.23; Al 3.92 -2.23 -6.65; O 3.57 0.96 7.17; Al -0.42 -4.73 -6.65; O 7.29 0.31 3.73; O -0.73 3.42 7.43; Si -1.79 -0.65 8.05; Al 8.35 0.14 0.27; Sc -4.75 -2.21 -6.64; Si 2.51 1.93 7.89; Al 5.35 0.28 -6.64; O 1.40 1.02 8.60; O -4.88 0.94 7.27; O -1.16 0.49 8.96; Al -6.18 0.29 -6.65; Al 1.02 -0.54 -9.03; Sc -1.89 -0.57 -8.98; Al -0.42 1.93 -8.99; O 6.11 0.27 7.17; Al -0.43 -3.05 -8.96; Si -1.73 4.38 8.24; O -2.90 -1.43 8.95; O 3.24 -1.98 8.74; Al 2.44 1.95 -9.03; Si 0.17 1.09 9.66; Al -3.35 1.94 -8.99; Al 2.46 -3.05 -9.02; Sc 3.90 -0.55 -9.02; O 3.21 2.94 8.95; Al -3.35 -3.05 -8.99; Si -6.07 1.85 7.84; O -2.80 3.46 9.07; Al -4.78 -0.56 -9.02; O -0.11 2.56 10.17; Si 4.38 -1.37 9.68; Si -4.26 -1.42 9.80; O 4.13 0.15 10.08; O 0.58 0.11 10.91; O -7.02 0.83 8.66; O 0.69 -3.00 10.80; Al 6.79 -0.57 -8.96; Al -0.43 -1.40 -11.32; Al -1.90 1.13 -11.24; O -4.73 -0.06 10.54; Sc 0.98 1.17 -11.49; Al 2.40 -1.36 -11.38; Sc -7.66 -0.53 -9.02; Al -0.47 3.65 -11.27; Al -3.29 -1.40 -11.46; Al 0.95 -3.86 -11.41; Al 3.90 1.17 -11.40; O -4.08 -2.37 11.16; O 7.82 0.31 9.25; Al -0.10 3.25 11.82; O -4.43 2.76 11.11; Sc -0.01 -1.54 12.19; Al 1.59 0.88 12.32; Sc -4.79 1.06 -11.44; Al 4.25 0.85 11.74; Al 5.31 -1.41 -11.31; Al -1.77 0.81 12.54; Si -8.06 0.68 9.86; Al -4.32 1.00 11.96; Al -2.80 -1.72 12.49; Al 2.98 -1.50 12.54; Al -6.24 -1.39 -11.39; Sc 6.74 1.08 -11.24; Sc -2.86 3.38 12.55; O -7.55 -0.38 11.08; Sc -5.87 -1.50 12.28; Al 7.06 0.81 12.52; Al -7.37 1.03 12.40"}, "notes_on_the_results": {"doubts": ["A form that counts at the interface moves three or more of the host's atoms by over 0.6 Å in this narrow cell, so its energy may depend on the coverage. "]}, "run_times": ["relaxations with the learned potential PET-MAD, which propose the guest's sites, 3 runs (108 to 148 atoms): 122 to 778 s each on 16 vCPUs (AMD EPYC, Intel Xeon).", "r²SCAN relaxation, 13 runs (108 to 148 atoms): 58 to 509 s each on 8 vCPUs (AMD EPYC, Intel Xeon).", "r²SCAN single point, with a search for lower electronic states, in the DFT code, 2 runs (108 atoms): 312 to 352 s each on 8 vCPUs (AMD EPYC).", "PBEsol stresses of the perfect crystal, for its lattice, in the DFT code (4 atoms): 5 s on 16 vCPUs (AMD EPYC).", "PBEsol single point, with a search for lower electronic states, in the DFT code, 2 runs (108 atoms): 146 to 155 s each on 8 vCPUs (AMD EPYC).", "RPBE stresses of the perfect crystal, for its lattice, in the DFT code (4 atoms): 5 s on 16 vCPUs (AMD EPYC).", "RPBE single point, with a search for lower electronic states, in the DFT code, 2 runs (108 atoms): 155 to 171 s each on 8 vCPUs (AMD EPYC).", "r²SCAN single point, with a search for lower electronic states, in the DFT code, 3 runs (148 atoms): 32 to 59 s each on one H200.", "r²SCAN single point, with a search for lower electronic states, in the DFT code, 5 runs (148 atoms): 322 to 658 s each on 16 vCPUs (AMD EPYC, Intel Xeon).", "PBEsol single point, with a search for lower electronic states, in the DFT code (148 atoms): 216 s on 16 vCPUs (AMD EPYC).", "PBEsol single point, with a search for lower electronic states, in the DFT code, 3 runs (148 atoms): 16 to 37 s each on one H200.", "RPBE single point, with a search for lower electronic states, in the DFT code (148 atoms): 292 s on 16 vCPUs (AMD EPYC).", "RPBE single point, with a search for lower electronic states, in the DFT code, 3 runs (148 atoms): 18 to 42 s each on one H200.", "r²SCAN relaxation, 11 runs (148 atoms): 22 to 35 s each on one H200.", "r²SCAN relaxation, 2 runs (148 atoms): 25 s each on one H100.", "r²SCAN single point, with a search for lower electronic states, in the DFT code (148 atoms): 67 s on one H100.", "PBEsol single point, with a search for lower electronic states, in the DFT code (148 atoms): 36 s on one H100.", "RPBE single point, with a search for lower electronic states, in the DFT code (148 atoms): 40 s on one H100."]}